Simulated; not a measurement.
{"what": "The passage of one Ti atom through graphene with a trivacancy.", "series": ["Metals through graphene with a trivacancy (the metal changes)", "Ti through openings in graphene (the opening changes)"], "method": "Plane-wave PAW DFT in our DFT code, with a smooth cutoff about 390 eV, Gaussian smearing of 0.05 eV, a dipole correction and a search for lower electronic states at each minimum and top. Structures, and every value that names no other method, are from r²SCAN+rVV10 on a shifted 2×2 k-mesh, at its own lattice constant. The values of HSE06+rVV10, rev-vdW-DF2, RPBE are single points at those structures, and not their own minima or saddles. HSE06's rVV10 has our DFT code's own fitted damping. RPBE has no dispersion. Each value under energies includes the change that r²SCAN+rVV10 gave on a shifted 4×4 k-mesh. The periodic cell is neutral, with one guest, and the sheet free-standing, with no substrate, metal film or field. Energies are static, with no zero-point or thermal terms, and with collinear spin and no spin–orbit coupling.", "search": "The learned potential PET-MAD-S 1.6 proposed the structures: it dropped the atom on up to ten spots of each face (or of one, where they're alike) and put it at 16 random places in the sheet, all within 2.9 Å of the defect's middle. The minima and tops given here were then relaxed in r²SCAN+rVV10, with every atom free and the cell fixed, the tops by a climbing elastic band. The atom was also dropped into the widest channel in r²SCAN+rVV10 itself. The path is the lowest over all those hops, which may be joined through copies by symmetry. Hops that looked far lower than the highest weren't climbed. No path was tried on which the atom stays behind in place of one of the sheet's, so a lower route may exist.", "lab_check": "The barriers are unchecked, as we found no measured one for a metal's passage through a known opening. Against related measurements, mostly on supported sheets or bulk crystals, r²SCAN+rVV10 missed two of our marks. Taking a top under the free atom's energy plus 0.3 eV as passable, it gave 4 of 5 reported outcomes (3 of them inferred with DFT's help), but not the only one that was blocked, Au at bilayer silica. For K on graphene it gave a binding 46% (0.46 eV) stronger, and a height just over 7% lower, than those on graphite, against marks of 25% and 7%. It met our marks on 6 bond lengths in graphene's holes (1.2% off on average; 4 are EXAFS fits of N-doped carbon powders) and on adatoms' sites and magnetism (5 of 6 right, but not Co's site).", "known_errors": "The search can miss a lower path or minimum. A second one, with other random starts and twice the effort, moved 5 of 58 random cases' barriers by over 0.1 eV: one down by 0.4 eV (53%), and four up by 8 to 14%. Another learned potential led DFT to a barrier over 0.1 eV lower in 2 of 27 (by 4 to 5%), and to such a deeper minimum in 1 of 28 (by 7% of its binding). Cells about twice as large moved 10 barriers by 0.05 eV on average (1.5% of their mean, but 45% of the smallest), and their binding energies by up to 7%, though the cases that depend most on the k-mesh weren't among them. In 4 cases VASP, on the same structures, differed by up to 0.02 eV in the barrier (at most 8%) and up to 0.13 eV in the binding energy (29% of that one).", "definitions": "A minimum counts if the guest has pulled none of the sheet's atoms from its place and lies within 3.7 Å of the defect's axis, or else only where no other was found. A landing is the lowest such one that an atom dropped from that side relaxed into, which can lie within the sheet, or at which the proposed paths stopped at over 0.5 Å from the middle on that side, if the way from there has the same top. A barrier is the path's top over that landing, so it leaves out the energy to get away again afterwards. The binding energy is the free atom's and the empty sheet's, less that of the deepest minimum that counts, which needn't lie on the path. A height is over the sheet's middle plane, as that lies about the atom. The solid metal is hcp Ti.", "empty_sheet": {"cell": "C69", "unstrained_lattice_constant_A": 2.455, "faces_are_alike": true, "widest_straight_channel_radius_to_the_nuclei_A": 1.91, "buckling_A": 0.0, "cell_moment_muB": {"r²SCAN+rVV10": 1.0, "HSE06+rVV10": 1.0, "rev-vdW-DF2": 1.0, "RPBE": 1.0}, "about_the_moments": "On the finer k-mesh r²SCAN+rVV10 gives the cell 0.5 μB, so these moments, and the splitting of any levels, come partly from the coarser one.", "work_function_of_the_upper_face_eV": 4.8, "about": "This is the lowest form that was found from starts near the plain cut. One whose atoms have hopped to other sites could be lower.", "largest_move_as_the_opening_relaxed_A": 0.47}, "free_atom_moment_muB": {"r²SCAN+rVV10": 4.0, "HSE06+rVV10": 2.0, "rev-vdW-DF2": 3.47, "RPBE": 3.67}, "outcome": "From above the atom relaxes as far as it does from below, so no barrier was found on the way in. What holds it back is the depth of its minimum. In r²SCAN+rVV10 the opening holds the atom 6.7 eV more tightly than the perfect sheet does, so getting away costs more than passing.", "energies": {"barrier_from_above_eV": {"r²SCAN+rVV10": 0.0}, "binding_energy_eV": {"r²SCAN+rVV10": 8.16, "HSE06+rVV10": 7.98, "rev-vdW-DF2": 8.3, "RPBE": 7.34}, "deepest_minimum_over_the_solid_metal_eV": {"r²SCAN+rVV10": -3.29}, "deepest_minimum_over_an_adatom_on_the_perfect_sheet_eV": {"r²SCAN+rVV10": -6.67, "HSE06+rVV10": -6.63, "rev-vdW-DF2": -6.54, "RPBE": -6.21}}, "agreement": {"binding_energy": "The 4 functionals span 0.96 eV (12% of r²SCAN+rVV10's value), and agree on the sign."}, "landing_from_above": {"height_A": 0.01, "nearest_neighbours_A": {"C": [1.99, 1.99, 2.06, 2.21, 2.47, 2.48]}, "guest_hirshfeld_moment_muB": 0.0, "guest_bader_charge_e": 1.79, "sheet_bonds_opened": ["C–C from 1.81 to 2.47 Å", "C–C from 1.84 to 2.47 Å"], "largest_move_of_a_sheet_atom_A": 0.49, "cell_moment_muB": {"r²SCAN+rVV10": 0.0, "HSE06+rVV10": 0.0, "rev-vdW-DF2": 0.0, "RPBE": 0.0}, "work_function_of_the_upper_face_eV": 4.35}, "structures": {"about": "Cartesian positions in Å, from r²SCAN+rVV10, of the guest and of 24 of the sheet's atoms about its way.", "cell": [[14.728, 0.0, 0.0], [-7.364, 12.755, 0.0], [0.0, 0.0, 14.0]], "empty": ["C -1.23 2.19 0.00", "C 0.00 1.60 0.00", "C -1.24 3.63 0.00", "C 2.44 -4.03 0.00", "C 1.39 -1.63 0.00", "C 2.46 -2.60 0.00", "C 2.37 -0.11 0.00", "C 3.69 -0.62 0.00", "C 1.23 2.19 0.00", "C 2.40 1.37 0.00", "C 0.00 4.33 0.00", "C 1.24 3.63 0.00", "C 3.74 -2.02 0.00", "C 3.64 2.16 0.00", "C -3.69 -0.61 0.00", "C -2.44 -4.03 0.00", "C -3.74 -2.02 0.00", "C -2.46 -2.60 0.00", "C -2.38 -0.10 0.00", "C -3.65 2.17 0.00", "C -2.40 1.37 0.00", "C 0.00 -3.87 0.00", "C -1.38 -1.64 0.00", "C 0.00 -2.23 0.00"], "landing_from_above": ["Ti 0.00 -0.48 0.01", "C -1.21 2.29 0.04", "C 0.00 1.58 0.00", "C -1.22 3.70 0.02", "C 2.46 -4.12 0.11", "C 1.24 -2.02 0.24", "C 2.46 -2.70 0.17", "C 2.39 0.13 -0.12", "C 3.62 -0.56 -0.03", "C 1.21 2.29 -0.03", "C 2.44 1.54 -0.06", "C 0.00 4.41 -0.01", "C 1.22 3.70 -0.03", "C 3.67 -1.98 0.08", "C 3.67 2.26 -0.04", "C -3.62 -0.56 0.05", "C -2.46 -4.12 -0.10", "C -3.67 -1.98 -0.06", "C -2.46 -2.70 -0.15", "C -2.39 0.13 0.14", "C -3.67 2.26 0.04", "C -2.44 1.54 0.07", "C 0.00 -4.13 0.01", "C -1.24 -2.02 -0.22", "C 0.00 -2.69 0.01"]}, "run_times": ["relaxation with r²SCAN+rVV10 in our DFT code (2 atoms): 4 s on 8 vCPUs (AMD EPYC).", "starting structures, relaxed by the learned potential PET-MAD-S 1.6 (69 atoms): 50 s on 4 vCPUs (AMD EPYC).", "r²SCAN+rVV10 relaxations in our DFT code, with searches for lower electronic states, 22 runs (69 to 70 atoms): 84 to 437 s each on 16 vCPUs (AMD EPYC, Intel Xeon).", "a search for resting places and paths, by the learned potential PET-MAD-S 1.6 (70 atoms): 107 s on 8 vCPUs (Intel Xeon).", "single points in our DFT code, with searches for lower electronic states, by r²SCAN+rVV10, rev-vdW-DF2, RPBE, 3 runs (1 to 70 atoms): 382 to 489 s each on 16 vCPUs (AMD EPYC).", "HSE06+rVV10 single point in our DFT code, started from r²SCAN+rVV10's, with searches for lower electronic states, 3 runs (1 to 70 atoms): 14 to 29 s each on one H200.", "r²SCAN+rVV10 single points of the free atom in our DFT code, from 2 starts of its spin, with searches for lower electronic states (1 atoms): 82 s on 8 vCPUs (AMD EPYC 9755).", "rev-vdW-DF2 single points of the free atom in our DFT code, from 2 starts of its spin, with searches for lower electronic states (1 atoms): 89 s on 8 vCPUs (AMD EPYC 9755).", "RPBE single points of the free atom in our DFT code, from 2 starts of its spin, with searches for lower electronic states (1 atoms): 141 s on 8 vCPUs (AMD EPYC 9755).", "HSE06+rVV10 single points of the free atom in our DFT code, from 2 starts of its spin, with searches for lower electronic states (1 atoms): 354 s on 8 vCPUs (AMD EPYC 9755).", "r²SCAN+rVV10 relaxation of the solid metal in our DFT code (2 atoms): 17 s on 8 vCPUs (AMD EPYC)."]}